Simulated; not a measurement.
{"formula": "Ca3Ga2P4", "space_group": "C2/c", "property": "doping limits", "method": {"name": "r²SCAN supercells of the charged native defects, at one k-point, corrected for their size, and set against HSE06's band edges", "program": "VASP 6.6.1, with our DFT code for the band edges and the permittivity, and pydefect 0.10.1 for the correction", "known_error": "Where two crystals' limits differed by 0.75 eV or more, the one with the lower value had reached the higher measured carrier density in 26 of 26 p-type pairs, mostly against three oxides, and 36 of 47 n-type ones, and in wide gaps the limits can be too hopeful by 0.7 eV or more."}, "notes": ["The limits are from vacancies of Ca, Ga and P; interstitial Ca, Ga and P; the antisites P on Ca, P on Ga, Ca on P, Ga on Ca, Ca on Ga and Ga on P. Net charges are in brackets, with any spin. With its electrons paired, each is taken at its usual charges, or, if it has none, at growing charges of both signs, up to one that is too great for it, and beyond 4 only as far as its ions' full charges lead. Unpaired electrons are tried where one of those states has a level for them. A listed state needn't be the defect's stable one anywhere in the gap, and at a high charge may include carriers that the host traps beside it. The supercell has 54 atoms, and its images lie 9.9 Å apart. There, at one mean-value k-point, away from Γ, VASP relaxed 104 defect structures with PBEsol, and then, with r²SCAN, each defect's best at each charge that it held. A relaxation stops, often at its first step in the second functional, once it is predicted to gain under 4 meV more in the first or 8 meV in the second, and that gain is counted. One that runs out of steps may have up to 50 meV left. The size correction (after Kumagai and Oba) uses a static permittivity of 15 to 24 by axis.", "A limit is the Fermi level at which the first of these native defects costs nothing, and says nothing of whether a dopant dissolves or is shallow.", "The remaining notes are on the crystal's structure and ground state.", "The gap in r²SCAN is typically 20 to 30% too narrow, by our tests."], "structure": {"cell": {"a": 12.619, "b": 9.851, "c": 6.454, "beta": 91.02}, "sites": [["Ca", "4e", 0, 0.1004, 0.25], ["Ca", "8f", 0.1215, 0.3728, 0.9759], ["Ga", "8f", 0.2026, 0.1213, 0.5918], ["P", "8f", 0.1141, 0.3279, 0.4785], ["P", "8f", 0.1539, 0.088, 0.9382]], "relaxed_in": "r²SCAN", "starting_structure": "a calculated one from the Materials Project"}, "values": {"host_band_gap_eV": 1.69, "p_type_limit_above_valence_band_eV": -0.34, "n_type_limit_below_conduction_band_eV": 0.34, "growth_for_these_limits": "the best for each doping"}, "ground_state": {"method": "r²SCAN", "program": "our DFT code", "energy_above_hull_meV_per_atom": 0, "magnetic_order": "none"}, "notes_on_the_results": {"notes": ["Aligned by the mean electrostatic potential, HSE06's valence-band top lies 0.22 eV below r²SCAN's, and its conduction-band bottom 0.15 eV above r²SCAN's, whose gap is 1.31 eV with the supercell's settings. The chemical potentials are bounded by the crystal's competing phases, calculated in our DFT code with r²SCAN at 0 K. Any lower form of its own formula is ignored.", "p-type limit: −0.34 eV, counted from the valence-band top into the gap, and so inside the band. Only with the Fermi level there would interstitial Ga (3+) cost nothing. This is in the growth that favours p-type doping most, with chemical potentials, counted from the elements at 0 K, of −2.05 eV for Ca, −0.46 eV for Ga and −0.59 eV for P, in equilibrium with solid GaP from the Materials Project and solid Ca₅Ga₂P₆ (structure by analogy). The limit depends on how stable solid Ca₅Ga₂P₆ really is, for which only a predicted structure was used.", "In that growth, with the Fermi level at the valence-band top, the formation energies, in the order in which the donors would pin it, are 1.01 eV for interstitial Ga (3+), 0.98 eV for P on Ga (2+), 1.67 eV for the P vacancy (3+), 1.34 eV for interstitial Ga (2+, spin 1/2), 1.51 eV for the P vacancy (2+, spin 1/2), 3.14 eV for Ca on P (4+, spin 1/2), 3.99 eV for Ca on P (5+), 1.63 eV for interstitial Ca (2+), 2.56 eV for Ca on P (3+), 2.74 eV for interstitial P (3+), 1.27 eV for interstitial P (+), 1.31 eV for the P vacancy (+), 2.70 eV for interstitial P (2+, spin 1/2), 1.40 eV for Ga on Ca (+), 1.47 eV for P on Ga (+, spin 1/2), 1.78 eV for interstitial Ga (+), 3.72 eV for Ca on P (2+, spin 1/2), 2.18 eV for P on Ca (+), 2.75 eV for interstitial Ca (+, spin 1/2) and 3.95 eV for Ca on P (+). Where a defect costs more at a greater charge, by these energies it never takes that charge with the Fermi level in the gap. Interstitial Ga (3+) has 4 P at 2.39 to 2.45 Å.", "n-type limit: 0.34 eV, counted from the conduction-band bottom into the gap. With the Fermi level there, the Ca vacancy (2−) costs nothing. This is in the growth that favours n-type doping most, with chemical potentials, counted from the elements at 0 K, of −1.92 eV for Ca, −0.31 eV for Ga and −0.77 eV for P, in equilibrium with solid Ca₃GaP₃ (structure by analogy) and solid CaGa₂P₂ from the Materials Project. The limit depends on how stable solid Ca₃GaP₃ really is, for which only a predicted structure was used.", "In that growth, with the Fermi level at the conduction-band bottom, the formation energies, in the order in which the acceptors would pin it, are −0.68 eV for the Ca vacancy (2−), −0.82 eV for the Ga vacancy (3−), 0.26 eV for the Ga vacancy (2−, spin 1/2), 0.63 eV for P on Ca (3−), 0.54 eV for Ga on P (2−), 0.91 eV for the P vacancy (3−), 0.33 eV for Ga on Ca (−), 0.37 eV for Ca on Ga (−), 1.16 eV for the P vacancy (2−, spin 1/2), 1.34 eV for P on Ca (2−, spin 1/2), 0.70 eV for interstitial P (−), 1.04 eV for the P vacancy (−), 1.09 eV for Ga on P (−, spin 1/2), 4.83 eV for Ca on P (3−), 1.79 eV for P on Ca (−), 4.68 eV for Ca on P (2−, spin 1/2) and 4.97 eV for Ca on P (−). Where a defect costs more at a greater charge, by these energies it never takes that charge with the Fermi level in the gap. Around the Ca vacancy (2−), its 6 nearest P (at first 2.85 to 3.28 Å away) move by up to 0.2 Å outwards and 0.1 Å inwards, and its nearest Ga (at first 3.34 Å away) moves about 0.1 Å inwards.", "P on Ca (3+) and P on Ca (2+) are left out, since each doesn't hold that charge here, and takes electrons from the valence band or from distant atoms. Interstitial P (3−), interstitial P (2−), P on Ca (5−) and P on Ca (4−) are left out, since each doesn't hold that charge here, and gives electrons to the conduction band or to distant atoms. Whether a defect holds a charge was tested only in PBEsol or r²SCAN, so a state that is left out might be held with the Fermi level between r²SCAN's band edge and HSE06's. The p-type limit lies beyond r²SCAN's own band edge, so such a state could pin the Fermi level sooner. A hole or an electron in a wide orbital that is made of a band's own states is taken to move with that band's edge from r²SCAN to HSE06. The formation energies above include that change, which is 0.15 eV for the P vacancy (2−, spin 1/2), 0.30 eV for Ca on P (3−) and 0.15 eV for Ca on P (2−, spin 1/2)."]}, "run_times": {"this_property": ["Our DFT code, r²SCAN single point (18 atoms, 24 k-points): 9 s on 4 vCPUs (AMD EPYC).", "Our DFT code, HSE06 single point with band energies (18 atoms, 50 k-points, bands at 3 k-points): 3.1 min on 32 vCPUs (AMD EPYC).", "Our DFT code, r²SCAN single point with band energies (18 atoms, 50 k-points, bands at 4 k-points): 15 s on 4 vCPUs (AMD EPYC).", "Our DFT code, r²SCAN DFPT Γ-point phonons, permittivity and Born charges with their ground state (18 atoms, 72 k-points, further k-points of its own for the field's response): 3.2 min on 16 vCPUs (AMD EPYC).", "pydefect, finite-size charge corrections, 141 runs: 2 to 4 s each on 4 vCPUs, summing to 5.0 min.", "Its runs, timed or not, include those on the perfect crystal, and any on an element, but not those behind its hull of competing phases."]}}